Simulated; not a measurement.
{"formula": "PaGeSe", "space_group": "I4/mmm", "property": "relaxed structure and formation energy", "method": {"name": "r²SCAN", "program": "dft", "known_error": "On compounds of Pa to Cm in our tests, with or without rVV10, it missed over 50 measured formation enthalpies by 0.07 to 0.08 eV per atom and 147 volumes by 2.2% on average. Its competing phases and elements may have used any of our builds. Put on one zero, their energies agreed within 0.13 meV per atom in nine of ten, but about one magnetic run in fifty ended in another state."}, "notes": ["A learned potential took the relaxation's first steps, and DFT finished it. No distortion of lower symmetry was looked for, except any that an order of spins or orbitals brings, so the crystal may be unstable against one.", "The values with spin–orbit coupling rest on a further run, with no atom moved and the spins started along c. All the others leave it out. With Pa to Cm we haven't tested the coupling's effect on the formation energy against measurement, and it can differ much between functionals and between programs.", "The hull is built from a list of measured and predicted phases of these elements, in the same method. Most of those were relaxed by a learned potential and then loosely by DFT, which in a few left the potential's cell as it was.", "In our tests the cohesive energies of Th to Cm missed by up to 1 eV per atom.", "The states at the Fermi level are averaged over about 0.1 eV.", "Our list of phases has no other structure of this formula, so none was compared.", "Few compounds of Pa have been made, so a missing competing phase is likelier than usual.", "A partly filled 5f shell has several states in r²SCAN, and a calculation can end in one that is up to 0.1 eV per atom above the lowest, with another gap and another ranking of the magnetic orders. In our tests, r²SCAN's volumes for metals with moments on uranium, plutonium or americium ran from 6% too small to 15% too large.", "Protactinium has no stable isotope, so this crystal is radioactive.", "DFT can miss strong correlation in the 5f bands of protactinium, so the real states at the Fermi level may be quite different."], "caution": "Some of these results are doubtful; see the notes after them.", "values": {"formation_energy_eV_per_atom": -1.15, "energy_above_hull_meV_per_atom": 0, "cohesive_energy_eV_per_atom": 5.41, "band_gap_eV": 0.0, "states_at_fermi_level_per_eV_per_atom": 0.79, "unenhanced_sommerfeld_coefficient_mJ_per_K2_per_mol_of_atoms": 1.85, "density_g_per_cm3": 9.57, "volume_Å3_per_atom": 22.13, "magnetic_order": "antiferromagnetic", "kind_of_order_is_decided_in_this_method": false, "net_moment_μB_per_formula_unit": 0.0, "formation_energy_with_spin_orbit_eV_per_atom": -1.168, "band_gap_with_spin_orbit_eV": 0.0, "states_at_fermi_level_with_spin_orbit_per_eV_per_atom": 1.05, "dimensions_of_bonding": 3, "is_polar": false, "nearest_neighbours_Å": {"Ge–Ge": 2.82, "Pa–Se": 2.96}, "neighbours": {"Pa": "5 Se (4 at 2.96 and 1 at 3.06 Å) and 4 Ge at 2.96 Å", "Ge": "4 Ge at 2.82 Å and 4 Pa at 2.96 Å", "Se": "5 Pa (4 at 2.96 and 1 at 3.06 Å) [SePa₅ square pyramid]"}, "shortest_distances_of_other_pairs_Å": {"Pa–Pa": 3.99}, "lowest_mixture_of_other_formulas": [{"formula": "Pa7Se12", "space_group": "P-6", "share_of_atoms": 0.528, "formation_energy_eV_per_atom": -1.629, "structure_is_by_analogy": true}, {"formula": "PaGe2", "space_group": "Cmmm", "share_of_atoms": 0.25, "formation_energy_eV_per_atom": -0.488, "structure_is_by_analogy": true}, {"formula": "PaGe3", "space_group": "Pm-3m", "share_of_atoms": 0.222, "formation_energy_eV_per_atom": -0.409, "structure_is_from": "the Materials Project"}], "energy_above_that_mixture_meV_per_atom": -78}, "structure": {"cell": {"a": 3.985, "c": 16.716}, "sites": [["Pa", "4e", 0, 0, 0.1313], ["Ge", "4c", 0, 0.5, 0], ["Se", "4e", 0, 0, 0.3145]], "relaxed_in": "r²SCAN", "before_relaxation": {"source": "a calculated one from the Open Quantum Materials Database", "space_group": "I4/mmm", "cell": {"a": 3.998, "c": 16.592}, "sites": [["Pa", "4e", 0, 0, 0.1333], ["Ge", "4c", 0, 0.5, 0], ["Se", "4e", 0, 0, 0.3161]]}}, "notes_on_the_results": {"notes": ["Through its 5 Se, Pa shares edges with 8 Pa, and corners with 4 Pa (Pa–Se–Pa 144°). That count leaves out Ge.", "The formation energy is relative to tetragonal Pa, diamond Ge and trigonal Se.", "The relaxed crystal is itself among the listed phases, one built by analogy with a form of UGeSe.", "The moments on protactinium are the spins alone, without the orbital moment, which opposes the spin and is usually as large or larger. The real moments on protactinium, and their order, may be quite different, and in many such metals they vanish.", "The magnetic order is undecided, since the lowest states are too close to rank with confidence. DFT often gives a metal weak moments that the real one lacks, so this one's may not be real.", "Spin–orbit coupling's change in the states at the Fermi level is so large that it may come from a sharp peak in the density of states, and is then unreliable.", "Spin–orbit coupling takes its largest spin moment from 0.31 to 0.14 μB."]}, "run_times": {"relaxation_and_ground_state": ["The learned potential PET-MAD, first guess at the structure, which DFT may not use (6 atoms): 21 s on 4 vCPUs (AMD EPYC).", "r²SCAN single point, 11 runs: from 9 s (6 atoms, 64 k-points, spin-polarised) to 44 s (6 atoms, 1,152 k-points, spin-polarised) on 4 vCPUs (Intel Xeon), summing to 4.2 min.", "r²SCAN single point, 8 runs (spin-polarised): from 10 s (12 atoms, 200 k-points, light settings) to 77 s (24 atoms, 288 k-points) on 16 vCPUs (Intel Xeon), summing to 4.8 min.", "r²SCAN relaxation, 3 runs (spin-polarised, 5 steps): from 13 s (6 atoms, 400 k-points) to 2.5 min (24 atoms, 288 k-points) on 16 vCPUs (Intel Xeon), summing to 3.3 min.", "r²SCAN single point with band energies (24 atoms, 288 k-points, bands at 97 k-points, spin-polarised): 2.4 min on 16 vCPUs (Intel Xeon).", "r²SCAN single point with density of states (24 atoms, 45 k-points, 360-point k-mesh for the density of states, spin-polarised): 63 s on 16 vCPUs (Intel Xeon).", "r²SCAN+SOC single point with density of states (24 atoms, 45 k-points, 360-point k-mesh for the density of states): 2.7 min on 16 vCPUs (Intel Xeon).", "Together these used 4.1 vCPU-hours."]}}